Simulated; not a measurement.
{"material": "amorphous Al₀.₉Si₀.₁O₁.₅₅ on GaAs", "family": "amorphous insulators on silicon, germanium and other cubic channels", "design": {"channel": "GaAs", "host": "Al", "guest": "Si", "share": 0.1, "nitrogen": 0}, "what": "one periodic stack of amorphous Al₀.₉Si₀.₁O₁.₅₅ and GaAs(001), with two interfaces", "formula": "Al54Ga48As40O105Si6", "method": "A stack is periodic, with two abrupt interfaces on GaAs(001), and has no native oxide, interlayer, hydrogen or fixed charge. Both of the channel's faces end in Ga. The insulator has just enough extra anions to take the electrons of the faces' cut bonds. The insulator was melted and quenched between the faces by the learned potential PET-MAD, with every mass set to 25 u, under restraints that keep the channel whole, its back bonds free of anions, the anions apart and the film unpolarised. Then r²SCAN relaxed it for up to about eight steps at one k-point, with the channel's inner planes held, and lined up the two sides by the potentials at their atoms. The insulator's edges are medians over 6 cells of the glass alone, which PET-MAD quenched and r²SCAN relaxed. They are from PBE0 with 1/ε∞ of exact exchange, in one snapshot of PET-MAD's zero-point and 300 K vibrations. The channel's edges are HSE06's at r²SCAN's lattice, with the valence edge raised as spin–orbit coupling raises r²SCAN's. The code is our DFT code, but for the channel's lattice and spin–orbit shift and the glass's ε∞, which are VASP's.", "check_against_measurements": {"summary": "This method failed its check, against internal photoemission from one group on 12 channels and photoemission from seven groups on silicon. Between channels, a change in the insulator's conduction edge over the channel's valence edge was 0.68 eV off (root mean square), where 0.5 was allowed and predicting no change gives 0.70. A change of insulator was 0.69 eV off for electrons, against 0.64, and 0.87 for holes, against 0.92. Without silica, both were about twice as far off as predicting no change. Against internal photoemission, the conduction edges of insulators other than silica lay 0.5 eV too low on silicon, on average, and 0.5 eV too high on germanium. Barriers for holes were 0.7 eV too high on average, and Al₂O₃'s and HfO₂'s on silicon 0.9 to 2.3 eV too high. Nine of the alloy channels weren't compared, SiGe among them. The channel's gap, which the barrier for electrons subtracts, is unchecked, as are the density, the permittivity and the bonds.", "properties": {}}, "caveats": ["The potential feels no long-range field, and it sets where the ions near the interface end up, and so the interface's dipole. Melting eight pairs again in r²SCAN moved their mean barriers by up to 0.7 eV, and the standard errors leave that out.", "A stack has a gap if r²SCAN gives it over 0.3 eV at its one k-point. The others are averaged in, and the mean is unsound if they are the majority.", "By our own rule, a cell is partly crystallised if its cations' strongest Bragg peak is over half a perfect crystal's. Glassy ones have 0.15 to 0.4 of it, and some lie between.", "The hybrid's gaps of these glasses can miss those of real films by about 2 eV either way. Silica's is 9.9 eV against a measured 8.9 (Afanas'ev and Stesmans, 2000)."], "against_photoemission": "This very pair wasn't compared. In the check's Al₂O₃ on GaAs, the insulator's conduction edge over the channel's valence edge is 0.12 eV below one group's measured value, and the barrier for holes is 1.19 eV above what follows from that group's gap of the insulator. This design may miss by another amount.", "this_stack": {"electron_barrier_ev": 2.44, "hole_barrier_ev": 3.828, "r2scan_gap_at_one_k_point_ev": 1.665}, "mean_of_all_stacks": {"electron_barrier_ev": 2.33, "hole_barrier_ev": 3.939, "percent_with_a_gap": 100.0}, "partly_crystallised": false, "strongest_bragg_peak_of_the_cations": 0.159, "mean_atom_of_the_channel_faces": {"bonds_to_insulator_anions": 2.125, "bonds_to_insulator_cations": 0.438, "bonds_along_the_face": 0.0, "share_with_under_four_bonds": 0.0}, "largest_force_left_ev_angstrom": 0.482, "quench_ps": 13.8, "structure_from_learned_potential": {"lattice_angstrom": [[11.336, 0.0, 0.0], [0.0, 11.336, 0.0], [0.0, 0.0, 31.987]], "sites_fractional": [["Ga", 0.9818, 0.981, 0.4411], ["Ga", 0.2686, 0.2634, 0.4492], ["Ga", 0.9754, 0.4805, 0.4403], ["Ga", 0.2825, 0.766, 0.43], ["Ga", 0.4996, 0.9914, 0.4461], ["Ga", 0.7602, 0.2562, 0.434], ["Ga", 0.5055, 0.4687, 0.4656], ["Ga", 0.765, 0.7674, 0.4388], ["As", 0.1278, 0.3712, 0.4025], ["As", 0.3771, 0.1258, 0.4026], ["As", 0.1222, 0.872, 0.3967], ["As", 0.3934, 0.6079, 0.4015], ["As", 0.6124, 0.3786, 0.401], ["As", 0.8735, 0.1153, 0.3956], ["As", 0.6228, 0.8764, 0.3983], ["As", 0.8715, 0.6231, 0.3963], ["Ga", 0.0035, 0.2482, 0.3553], ["Ga", 0.2492, 0.003, 0.3554], ["Ga", 0.9992, 0.7464, 0.353], ["Ga", 0.2528, 0.5012, 0.3564], ["Ga", 0.4973, 0.25, 0.3554], ["Ga", 0.7458, 0.9975, 0.3526], ["Ga", 0.4989, 0.7441, 0.3549], ["Ga", 0.7427, 0.4988, 0.3547], ["As", 0.125, 0.125, 0.3101], ["As", 0.375, 0.375, 0.3101], ["As", 0.125, 0.625, 0.3101], ["As", 0.375, 0.875, 0.3101], ["As", 0.625, 0.125, 0.3101], ["As", 0.875, 0.375, 0.3101], ["As", 0.625, 0.625, 0.3101], ["As", 0.875, 0.875, 0.3101], ["Ga", 0.0, 0.0, 0.2658], ["Ga", 0.25, 0.25, 0.2658], ["Ga", 0.0, 0.5, 0.2658], ["Ga", 0.25, 0.75, 0.2658], ["Ga", 0.5, 0.0, 0.2658], ["Ga", 0.75, 0.25, 0.2658], ["Ga", 0.5, 0.5, 0.2658], ["Ga", 0.75, 0.75, 0.2658], ["As", 0.125, 0.375, 0.2215], ["As", 0.375, 0.125, 0.2215], ["As", 0.125, 0.875, 0.2215], ["As", 0.375, 0.625, 0.2215], ["As", 0.625, 0.375, 0.2215], ["As", 0.875, 0.125, 0.2215], ["As", 0.625, 0.875, 0.2215], ["As", 0.875, 0.625, 0.2215], ["Ga", 0.0, 0.25, 0.1772], ["Ga", 0.25, 0.0, 0.1772], ["Ga", 0.0, 0.75, 0.1772], ["Ga", 0.25, 0.5, 0.1772], ["Ga", 0.5, 0.25, 0.1772], ["Ga", 0.75, 0.0, 0.1772], ["Ga", 0.5, 0.75, 0.1772], ["Ga", 0.75, 0.5, 0.1772], ["As", 0.125, 0.125, 0.1329], ["As", 0.375, 0.375, 0.1329], ["As", 0.125, 0.625, 0.1329], ["As", 0.375, 0.875, 0.1329], ["As", 0.625, 0.125, 0.1329], ["As", 0.875, 0.375, 0.1329], ["As", 0.625, 0.625, 0.1329], ["As", 0.875, 0.875, 0.1329], ["Ga", 0.9995, 0.0081, 0.0852], ["Ga", 0.2553, 0.2439, 0.0876], ["Ga", 0.9977, 0.508, 0.0889], ["Ga", 0.244, 0.7601, 0.0885], ["Ga", 0.4981, 0.0026, 0.0909], ["Ga", 0.7465, 0.26, 0.0874], ["Ga", 0.503, 0.5004, 0.0886], ["Ga", 0.75, 0.7594, 0.0879], ["As", 0.1376, 0.3876, 0.0491], ["As", 0.3863, 0.1189, 0.043], ["As", 0.1434, 0.8979, 0.0386], ["As", 0.387, 0.6437, 0.0496], ["As", 0.6289, 0.3905, 0.0396], ["As", 0.8789, 0.1504, 0.0415], ["As", 0.6324, 0.9006, 0.0456], ["As", 0.8896, 0.6535, 0.0438], ["Ga", 0.9936, 0.3051, 0.003], ["Ga", 0.3002, 0.9882, 0.9869], ["Ga", 0.0403, 0.7604, 0.9955], ["Ga", 0.2541, 0.5281, 0.0098], ["Ga", 0.5078, 0.2468, 0.9991], ["Ga", 0.724, 0.0557, 0.0009], ["Ga", 0.5069, 0.7726, 0.0055], ["Ga", 0.7563, 0.5395, 0.0018], ["O", 0.5608, 0.0329, 0.4956], ["O", 0.9668, 0.9758, 0.8811], ["O", 0.2391, 0.2065, 0.5068], ["O", 0.152, 0.6474, 0.9842], ["O", 0.6003, 0.0154, 0.8845], ["O", 0.5918, 0.9611, 0.7003], ["O", 0.7837, 0.5638, 0.5562], ["O", 0.3844, 0.0251, 0.6922], ["O", 0.9999, 0.7256, 0.6767], ["O", 0.0999, 0.0484, 0.7352], ["O", 0.7766, 0.8082, 0.6685], ["Al", 0.4855, 0.0481, 0.7387], ["Al", 0.9711, 0.0407, 0.706], ["Si", 0.1017, 0.398, 0.7211], ["O", 0.4789, 0.2237, 0.545], ["O", 0.4128, 0.8601, 0.9645], ["Al", 0.0949, 0.888, 0.5545], ["Al", 0.9797, 0.4433, 0.8066], ["Si", 0.3752, 0.6057, 0.8035], ["Al", 0.2399, 0.5963, 0.6763], ["O", 0.3355, 0.33, 0.8179], ["O", 0.7472, 0.3438, 0.7546], ["O", 0.4187, 0.5926, 0.5943], ["O", 0.8327, 0.6179, 0.6292], ["O", 0.0822, 0.3896, 0.8414], ["Al", 0.3273, 0.1296, 0.6529], ["O", 0.7764, 0.8141, 0.9114], ["O", 0.7684, 0.9216, 0.8161], ["O", 0.9359, 0.1636, 0.6194], ["Al", 0.6317, 0.8511, 0.7966], ["O", 0.2355, 0.3771, 0.8946], ["O", 0.1565, 0.1339, 0.8116], ["O", 0.0551, 0.3489, 0.6776], ["Al", 0.7671, 0.6981, 0.5868], ["Si", 0.8616, 0.6959, 0.6699], ["O", 0.0598, 0.0843, 0.4722], ["O", 0.3797, 0.2919, 0.9721], ["Si", 0.1386, 0.0116, 0.7807], ["O", 0.4974, 0.8424, 0.63], ["Al", 0.4742, 0.304, 0.8462], ["O", 0.4232, 0.1461, 0.8423], ["Al", 0.1169, 0.6548, 0.508], ["Al", 0.5314, 0.2248, 0.5991], ["Al", 0.7239, 0.8925, 0.7097], ["O", 0.3985, 0.5745, 0.7547], ["O", 0.5082, 0.3639, 0.617], ["O", 0.2841, 0.7098, 0.9069], ["O", 0.0291, 0.7787, 0.5226], ["O", 0.7424, 0.7103, 0.4933], ["Al", 0.6894, 0.7044, 0.9353], ["O", 0.4756, 0.3626, 0.8948], ["Al", 0.6704, 0.112, 0.9177], ["Al", 0.0611, 0.057, 0.615], ["Al", 0.1092, 0.8263, 0.6565], ["O", 0.019, 0.4755, 0.5849], ["O", 0.7927, 0.5839, 0.9434], ["Al", 0.143, 0.0853, 0.5163], ["Al", 0.4142, 0.7887, 0.9122], ["O", 0.6117, 0.1466, 0.9705], ["O", 0.201, 0.1053, 0.6249], ["O", 0.3849, 0.8784, 0.4594], ["O", 0.8284, 0.3543, 0.63], ["Al", 0.3494, 0.2876, 0.7235], ["O", 0.0039, 0.8212, 0.9393], ["O", 0.3904, 0.7737, 0.5492], ["O", 0.9276, 0.7523, 0.8499], ["O", 0.2105, 0.5867, 0.5451], ["O", 0.9045, 0.187, 0.7067], ["Al", 0.0301, 0.8288, 0.8833], ["O", 0.9057, 0.4348, 0.9876], ["Al", 0.0125, 0.6541, 0.7326], ["O", 0.4747, 0.5477, 0.8328], ["O", 0.3825, 0.7454, 0.8066], ["O", 0.6547, 0.4669, 0.4969], ["Al", 0.4895, 0.0075, 0.8489], ["Al", 0.8152, 0.2357, 0.5912], ["O", 0.3892, 0.8973, 0.8703], ["Al", 0.3492, 0.2981, 0.5308], ["O", 0.851, 0.6273, 0.7161], ["O", 0.4822, 0.5875, 0.507], ["Si", 0.4766, 0.5178, 0.7179], ["O", 0.8634, 0.3717, 0.4598], ["O", 0.6754, 0.1746, 0.577], ["O", 0.7243, 0.2328, 0.8922], ["O", 0.683, 0.7897, 0.7495], ["O", 0.0711, 0.1823, 0.8883], ["O", 0.3097, 0.5096, 0.9554], ["O", 0.4703, 0.1019, 0.6253], ["O", 0.2265, 0.7458, 0.6759], ["O", 0.0183, 0.9693, 0.8065], ["Al", 0.4946, 0.9691, 0.657], ["O", 0.1424, 0.7926, 0.8468], ["Al", 0.9335, 0.2749, 0.6602], ["Al", 0.7068, 0.6345, 0.7409], ["Al", 0.3642, 0.6165, 0.5426], ["O", 0.8489, 0.3793, 0.8252], ["O", 0.6189, 0.7, 0.57], ["Al", 0.8701, 0.4684, 0.5894], ["O", 0.589, 0.3285, 0.8098], ["O", 0.9167, 0.3833, 0.905], ["O", 0.601, 0.5754, 0.7083], ["O", 0.9004, 0.1495, 0.7991], ["O", 0.8416, 0.3404, 0.5522], ["O", 0.0218, 0.9688, 0.6613], ["Al", 0.2339, 0.4232, 0.8413], ["Al", 0.6021, 0.2888, 0.7556], ["O", 0.3363, 0.2718, 0.6709], ["O", 0.7762, 0.0214, 0.947], ["O", 0.5227, 0.9613, 0.7937], ["O", 0.837, 0.8191, 0.5665], ["Al", 0.9265, 0.5041, 0.9387], ["O", 0.0472, 0.7824, 0.7597], ["Al", 0.4838, 0.7385, 0.5936], ["O", 0.2284, 0.0697, 0.9433], ["O", 0.2199, 0.3515, 0.7417], ["Al", 0.607, 0.1541, 0.5227], ["O", 0.6002, 0.1479, 0.7416], ["O", 0.0701, 0.5318, 0.9185], ["Al", 0.0758, 0.3568, 0.8989], ["O", 0.0254, 0.5604, 0.4842], ["O", 0.3804, 0.3645, 0.48], ["Al", 0.7843, 0.8141, 0.8574], ["O", 0.1197, 0.544, 0.7143], ["O", 0.8495, 0.9702, 0.7331], ["Al", 0.0373, 0.7265, 0.8098], ["Al", 0.3606, 0.3787, 0.9291], ["Al", 0.7848, 0.3633, 0.8784], ["O", 0.6335, 0.6839, 0.9857], ["O", 0.369, 0.1609, 0.7568], ["Al", 0.1671, 0.4783, 0.5833], ["Al", 0.6496, 0.6062, 0.5242], ["Al", 0.71, 0.4324, 0.8069], ["O", 0.7013, 0.571, 0.7882], ["O", 0.1225, 0.8527, 0.6041], ["O", 0.6936, 0.4885, 0.8647], ["O", 0.2469, 0.5612, 0.8194], ["O", 0.2186, 0.9475, 0.5247], ["O", 0.2398, 0.7276, 0.4853], ["O", 0.6525, 0.7478, 0.8375], ["Al", 0.2033, 0.6057, 0.9331], ["O", 0.0028, 0.0598, 0.9595], ["O", 0.7054, 0.2334, 0.4905], ["Al", 0.2889, 0.8392, 0.8317], ["O", 0.9964, 0.5866, 0.7888], ["O", 0.9945, 0.3686, 0.7567], ["O", 0.257, 0.9449, 0.7927], ["Al", 0.9108, 0.9581, 0.9339], ["O", 0.089, 0.276, 0.9548], ["Al", 0.8714, 0.9978, 0.7871], ["Al", 0.3082, 0.1801, 0.8067], ["Al", 0.7741, 0.3712, 0.5052], ["Si", 0.1032, 0.1375, 0.9378], ["Al", 0.3242, 0.8475, 0.5084], ["Al", 0.019, 0.1006, 0.8439], ["Al", 0.8762, 0.2581, 0.7573], ["Al", 0.5937, 0.6095, 0.8577], ["O", 0.8741, 0.8755, 0.4664], ["O", 0.3878, 0.5274, 0.6783], ["O", 0.4868, 0.3744, 0.7305], ["O", 0.5505, 0.6935, 0.906], ["O", 0.0464, 0.0397, 0.5588], ["O", 0.2268, 0.5062, 0.6322], ["Al", 0.8696, 0.7942, 0.515], ["O", 0.2943, 0.3846, 0.5713], ["Al", 0.3837, 0.4539, 0.623]]}, "structure_after_r2scan": {"lattice_angstrom": [[11.336, 0.0, 0.0], [0.0, 11.336, 0.0], [0.0, 0.0, 31.987]], "sites_fractional": [["Ga", 0.9755, 0.9664, 0.4418], ["Ga", 0.2621, 0.2473, 0.4492], ["Ga", 0.9676, 0.4663, 0.4407], ["Ga", 0.2783, 0.756, 0.43], ["Ga", 0.4956, 0.978, 0.4464], ["Ga", 0.7554, 0.2443, 0.4364], ["Ga", 0.4988, 0.4504, 0.4638], ["Ga", 0.7604, 0.7531, 0.4386], ["As", 0.125, 0.3627, 0.4032], ["As", 0.3752, 0.1162, 0.4028], ["As", 0.1198, 0.8646, 0.3969], ["As", 0.3908, 0.6012, 0.4007], ["As", 0.612, 0.3679, 0.4008], ["As", 0.8708, 0.1077, 0.397], ["As", 0.6213, 0.868, 0.3984], ["As", 0.8701, 0.6135, 0.396], ["Ga", 0.9994, 0.2432, 0.3558], ["Ga", 0.2457, 0.9982, 0.3555], ["Ga", 0.9957, 0.7417, 0.3531], ["Ga", 0.2486, 0.4968, 0.3564], ["Ga", 0.4933, 0.2443, 0.3552], ["Ga", 0.7427, 0.9936, 0.353], ["Ga", 0.4952, 0.7401, 0.3546], ["Ga", 0.7389, 0.4934, 0.3544], ["As", 0.125, 0.125, 0.3101], ["As", 0.375, 0.375, 0.3101], ["As", 0.125, 0.625, 0.3101], ["As", 0.375, 0.875, 0.3101], ["As", 0.625, 0.125, 0.3101], ["As", 0.875, 0.375, 0.3101], ["As", 0.625, 0.625, 0.3101], ["As", 0.875, 0.875, 0.3101], ["Ga", 0.0, 0.0, 0.2658], ["Ga", 0.25, 0.25, 0.2658], ["Ga", 0.0, 0.5, 0.2658], ["Ga", 0.25, 0.75, 0.2658], ["Ga", 0.5, 0.0, 0.2658], ["Ga", 0.75, 0.25, 0.2658], ["Ga", 0.5, 0.5, 0.2658], ["Ga", 0.75, 0.75, 0.2658], ["As", 0.125, 0.375, 0.2215], ["As", 0.375, 0.125, 0.2215], ["As", 0.125, 0.875, 0.2215], ["As", 0.375, 0.625, 0.2215], ["As", 0.625, 0.375, 0.2215], ["As", 0.875, 0.125, 0.2215], ["As", 0.625, 0.875, 0.2215], ["As", 0.875, 0.625, 0.2215], ["Ga", 0.0, 0.25, 0.1772], ["Ga", 0.25, 0.0, 0.1772], ["Ga", 0.0, 0.75, 0.1772], ["Ga", 0.25, 0.5, 0.1772], ["Ga", 0.5, 0.25, 0.1772], ["Ga", 0.75, 0.0, 0.1772], ["Ga", 0.5, 0.75, 0.1772], ["Ga", 0.75, 0.5, 0.1772], ["As", 0.125, 0.125, 0.1329], ["As", 0.375, 0.375, 0.1329], ["As", 0.125, 0.625, 0.1329], ["As", 0.375, 0.875, 0.1329], ["As", 0.625, 0.125, 0.1329], ["As", 0.875, 0.375, 0.1329], ["As", 0.625, 0.625, 0.1329], ["As", 0.875, 0.875, 0.1329], ["Ga", 0.9992, 0.0058, 0.0853], ["Ga", 0.2535, 0.2433, 0.0873], ["Ga", 0.9995, 0.5041, 0.0887], ["Ga", 0.2454, 0.7549, 0.0886], ["Ga", 0.4962, 0.0033, 0.091], ["Ga", 0.7466, 0.2573, 0.0877], ["Ga", 0.504, 0.4981, 0.0883], ["Ga", 0.7486, 0.7578, 0.0885], ["As", 0.1344, 0.3819, 0.0467], ["As", 0.3752, 0.1104, 0.0426], ["As", 0.1351, 0.8838, 0.0397], ["As", 0.3807, 0.6321, 0.0482], ["As", 0.6249, 0.3804, 0.0395], ["As", 0.8723, 0.143, 0.0408], ["As", 0.6272, 0.8952, 0.0467], ["As", 0.8813, 0.6419, 0.045], ["Ga", 0.9853, 0.297, 0.0028], ["Ga", 0.2882, 0.9673, 0.9894], ["Ga", 0.0267, 0.7424, 0.9987], ["Ga", 0.2527, 0.5165, 0.0052], ["Ga", 0.4932, 0.2418, 0.9998], ["Ga", 0.7111, 0.0497, 0.0017], ["Ga", 0.5025, 0.7639, 0.0077], ["Ga", 0.756, 0.5218, 0.0018], ["O", 0.5562, 0.0138, 0.4965], ["O", 0.9396, 0.9301, 0.8824], ["O", 0.2341, 0.1875, 0.5062], ["O", 0.1467, 0.6398, 0.9838], ["O", 0.589, 0.0076, 0.8827], ["O", 0.5779, 0.9285, 0.7015], ["O", 0.7763, 0.526, 0.554], ["O", 0.3686, 0.9879, 0.6934], ["O", 0.9801, 0.6888, 0.6767], ["O", 0.0827, 0.0049, 0.7387], ["O", 0.756, 0.7663, 0.6686], ["Al", 0.4643, 0.0125, 0.7404], ["Al", 0.9551, 0.0038, 0.7086], ["Si", 0.0826, 0.3636, 0.7223], ["O", 0.4701, 0.2012, 0.546], ["O", 0.4033, 0.8436, 0.9661], ["Al", 0.0921, 0.8689, 0.5541], ["Al", 0.9599, 0.409, 0.8069], ["Si", 0.3577, 0.5727, 0.8072], ["Al", 0.2205, 0.5645, 0.6768], ["O", 0.3078, 0.2927, 0.8209], ["O", 0.7263, 0.3082, 0.7576], ["O", 0.4121, 0.5666, 0.5935], ["O", 0.8193, 0.5778, 0.6286], ["O", 0.0616, 0.3436, 0.84], ["Al", 0.3106, 0.094, 0.6552], ["O", 0.7555, 0.7962, 0.9121], ["O", 0.7411, 0.8906, 0.8151], ["O", 0.9216, 0.1249, 0.6205], ["Al", 0.6077, 0.8141, 0.7958], ["O", 0.2013, 0.3569, 0.8977], ["O", 0.1331, 0.0863, 0.8153], ["O", 0.0423, 0.3119, 0.6785], ["Al", 0.7623, 0.6602, 0.5852], ["Si", 0.8428, 0.6556, 0.6702], ["O", 0.0567, 0.0669, 0.4727], ["O", 0.3645, 0.3145, 0.9797], ["Si", 0.1171, 0.9626, 0.7843], ["O", 0.4883, 0.812, 0.6309], ["Al", 0.448, 0.2685, 0.8475], ["O", 0.4009, 0.1131, 0.8425], ["Al", 0.1141, 0.6386, 0.5071], ["Al", 0.516, 0.195, 0.6009], ["Al", 0.706, 0.8528, 0.7098], ["O", 0.387, 0.5488, 0.7581], ["O", 0.4888, 0.3326, 0.62], ["O", 0.2711, 0.7119, 0.9024], ["O", 0.0275, 0.7621, 0.5219], ["O", 0.7376, 0.6874, 0.4923], ["Al", 0.6732, 0.684, 0.9368], ["O", 0.4449, 0.3194, 0.8972], ["Al", 0.656, 0.0972, 0.919], ["Al", 0.0475, 0.0153, 0.6162], ["Al", 0.0871, 0.7944, 0.6574], ["O", 0.0102, 0.4477, 0.5839], ["O", 0.7771, 0.5653, 0.9427], ["Al", 0.1382, 0.0666, 0.5171], ["Al", 0.4091, 0.7755, 0.9139], ["O", 0.5953, 0.1384, 0.9712], ["O", 0.1848, 0.0689, 0.6276], ["O", 0.3808, 0.8652, 0.4597], ["O", 0.8207, 0.3202, 0.6311], ["Al", 0.3271, 0.2508, 0.7267], ["O", 0.9715, 0.7921, 0.9455], ["O", 0.3864, 0.751, 0.5495], ["O", 0.8926, 0.7106, 0.8501], ["O", 0.2031, 0.5673, 0.5447], ["O", 0.8895, 0.1507, 0.7079], ["Al", 0.9965, 0.7543, 0.8905], ["O", 0.9109, 0.4341, 0.9852], ["Al", 0.9924, 0.6178, 0.7337], ["O", 0.4539, 0.5104, 0.8373], ["O", 0.3647, 0.7105, 0.815], ["O", 0.6436, 0.4453, 0.496], ["Al", 0.4768, 0.9812, 0.8481], ["Al", 0.8052, 0.2022, 0.5923], ["O", 0.3826, 0.8764, 0.872], ["Al", 0.344, 0.2781, 0.5302], ["O", 0.8316, 0.5868, 0.7164], ["O", 0.4738, 0.5699, 0.5053], ["Si", 0.4557, 0.484, 0.7205], ["O", 0.8569, 0.3595, 0.4623], ["O", 0.6627, 0.1473, 0.5787], ["O", 0.7295, 0.2166, 0.8992], ["O", 0.6625, 0.7501, 0.7495], ["O", 0.0467, 0.1383, 0.89], ["O", 0.2905, 0.5083, 0.948], ["O", 0.4548, 0.0709, 0.6268], ["O", 0.2052, 0.7136, 0.6754], ["O", 0.9894, 0.9267, 0.8074], ["Al", 0.4814, 0.9377, 0.6584], ["O", 0.1084, 0.7506, 0.8503], ["Al", 0.9221, 0.2358, 0.6612], ["Al", 0.687, 0.5945, 0.7418], ["Al", 0.3574, 0.5948, 0.5418], ["O", 0.8295, 0.3517, 0.8279], ["O", 0.614, 0.67, 0.5694], ["Al", 0.8621, 0.434, 0.5906], ["O", 0.5662, 0.2942, 0.8125], ["O", 0.9182, 0.3809, 0.9042], ["O", 0.5825, 0.5343, 0.7089], ["O", 0.8769, 0.1139, 0.7986], ["O", 0.8346, 0.3069, 0.5537], ["O", 0.0029, 0.9336, 0.664], ["Al", 0.2087, 0.3902, 0.8426], ["Al", 0.5801, 0.2564, 0.7579], ["O", 0.3162, 0.2333, 0.6747], ["O", 0.7536, 0.0008, 0.9487], ["O", 0.5027, 0.9282, 0.7931], ["O", 0.8345, 0.7808, 0.5665], ["Al", 0.9212, 0.5068, 0.9359], ["O", 0.0211, 0.7482, 0.7598], ["Al", 0.4798, 0.7111, 0.5934], ["O", 0.2103, 0.0466, 0.9467], ["O", 0.1993, 0.3194, 0.7446], ["Al", 0.6008, 0.1356, 0.5239], ["O", 0.5732, 0.1176, 0.7424], ["O", 0.0373, 0.591, 0.9122], ["Al", 0.053, 0.3002, 0.8963], ["O", 0.0158, 0.5501, 0.484], ["O", 0.3754, 0.3456, 0.4797], ["Al", 0.761, 0.7907, 0.8575], ["O", 0.1002, 0.5097, 0.7145], ["O", 0.8294, 0.933, 0.733], ["Al", 0.0073, 0.698, 0.8107], ["Al", 0.3346, 0.3648, 0.9299], ["Al", 0.7777, 0.348, 0.8819], ["O", 0.6272, 0.6749, 0.9881], ["O", 0.342, 0.122, 0.7591], ["Al", 0.1577, 0.4552, 0.5817], ["Al", 0.64, 0.5846, 0.5218], ["Al", 0.6878, 0.3975, 0.81], ["O", 0.6745, 0.5342, 0.7896], ["O", 0.0988, 0.8383, 0.6055], ["O", 0.674, 0.4603, 0.8677], ["O", 0.2278, 0.5258, 0.8206], ["O", 0.2177, 0.9291, 0.5262], ["O", 0.2381, 0.7107, 0.485], ["O", 0.6295, 0.7182, 0.8389], ["Al", 0.1861, 0.6123, 0.9304], ["O", 0.9797, 0.0215, 0.9612], ["O", 0.6978, 0.2181, 0.4919], ["Al", 0.2643, 0.7934, 0.8437], ["O", 0.9778, 0.5527, 0.7897], ["O", 0.9716, 0.3358, 0.7567], ["O", 0.2289, 0.8922, 0.8001], ["Al", 0.8812, 0.9234, 0.9343], ["O", 0.0641, 0.2417, 0.9541], ["Al", 0.8467, 0.9644, 0.7867], ["Al", 0.281, 0.1421, 0.8088], ["Al", 0.7675, 0.358, 0.5084], ["Si", 0.0793, 0.1002, 0.941], ["Al", 0.3234, 0.8297, 0.5089], ["Al", 0.9965, 0.046, 0.8475], ["Al", 0.8553, 0.2221, 0.7577], ["Al", 0.5736, 0.5804, 0.8597], ["O", 0.8697, 0.857, 0.4672], ["O", 0.367, 0.4962, 0.6808], ["O", 0.4618, 0.3417, 0.7343], ["O", 0.5341, 0.6691, 0.9085], ["O", 0.0399, 0.0176, 0.5583], ["O", 0.2154, 0.4813, 0.631], ["Al", 0.8675, 0.7686, 0.5144], ["O", 0.2859, 0.3642, 0.57], ["Al", 0.3716, 0.4314, 0.6224]]}, "definitions": "The barrier for holes is the channel's valence edge less the insulator's, and that for electrons is the insulator's conduction edge less the channel's. By our own rule, the glass's valence edge passes over one filled level for every 20 anions, which in oxides usually puts it 0.2 to 0.7 eV under the highest, and with nitrogen can put it further. Its conduction edge passes over up to as many empty levels that are spread over fewer than ten atoms.", "run_times": ["r²SCAN and HSE06 on the channel's crystal in our DFT code (8 atoms): 46 s on 16 vCPUs (Intel Xeon).", "melt, quench and vibrations of the glass with PET-MAD, 6 runs (125 atoms): 2,697 to 4,099 s each on 4 vCPUs (AMD EPYC).", "r²SCAN relaxation of the glass in our DFT code, 6 runs (125 atoms): 99 to 333 s each on 16 vCPUs (AMD EPYC, Intel Xeon).", "levels of the glass in our DFT code, once with HSE06 and twice with dielectric-dependent PBE0, 6 runs (125 atoms): 133 to 356 s each on 16 vCPUs (AMD EPYC, Intel Xeon).", "melt and quench of the insulator on the channel with PET-MAD, 10 runs (253 atoms): 707 to 1,583 s each on 16 vCPUs (Intel Xeon).", "r²SCAN relaxation of the stack in our DFT code, 10 runs (253 atoms): 194 to 697 s each on 16 vCPUs (Intel Xeon)."]}